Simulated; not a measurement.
{"formula": "AgCrGeSe3", "space_group": "Cmcm", "property": "altermagnetism and spin splitting", "method": {"name": "r²SCAN", "program": "dft", "known_error": "Its classing of a given order agreed with a second analysis for all 137 antiferromagnets in our tests, and r²SCAN overstated the largest splitting by 40% in the one metal that we set against photoemission (Yang et al., arXiv:2405.12575)."}, "notes": ["These values belong to the calculated collinear order, which may well not be the real one, and another order would have others.", "The remaining notes are on the crystal's structure and ground state.", "r²SCAN can choose the wrong magnetic order, or give one to a crystal that really has none."], "caution": "Some of these results are doubtful; see the notes after them.", "values": {"is_altermagnet": true, "largest_spin_moment_within_a_sphere_μB": 2.89, "wave_type": "d", "mean_splitting_in_the_top_1_eV_of_filled_states_eV": 0.042, "mean_splitting_in_the_bottom_1_eV_of_empty_states_eV": 0.052, "largest_splitting_in_those_filled_states_eV": 0.254, "is_clearly_below_other_sorts_of_order": false, "best_other_order_less_best_altermagnet_meV_per_magnetic_atom": 0.7}, "structure": {"cell": {"a": 3.688, "b": 14.066, "c": 10.163}, "sites": [["Ag", "4c", 0, 0.3165, 0.25], ["Cr", "4a", 0, 0, 0], ["Ge", "4c", 0, 0.666, 0.25], ["Se", "4c", 0, 0.0408, 0.25], ["Se", "8f", 0, 0.3772, 0.0157]], "relaxed_in": "r²SCAN", "starting_structure": "a calculated one from the Open Quantum Materials Database"}, "ground_state": {"method": "r²SCAN", "program": "dft", "energy_above_hull_meV_per_atom": 75, "magnetic_order": "antiferromagnetic"}, "notes_on_the_results": {"notes": ["In the calculated order, spins are parallel out to 3.69 Å, and opposed in all of the Cr–Cr pairs at 5.08 Å and in all at 6.28 Å. The real crystal's pattern can be another.", "It is an altermagnet, of d-wave type. No translation or inversion takes one spin's atoms to the other's, but a twofold rotation does. So the two spins' bands are split, with a sign that changes across two surfaces through Γ. Of the orders that were searched, the best that isn't an altermagnet lies within 1 meV per Cr of it, which is too close to rank. That compares the best order of each sort on the structure and k-points of the search's rougher runs, and so leaves out what each gains by relaxing. An order that alternates from cell to cell is no altermagnet. For each of the 5 distinct ways to double the cell, the one that is most like this order was also run, with no atom moved from this order's own relaxed structure. The lowest of those, which alternates across the (010) planes, lies within 1 meV per Cr of it, which is too close to rank. The energy that is given for the best other order counts the lowest of the doubled cells too.", "The splittings leave out spin–orbit coupling, and are between each band and the same band of the other spin at its k-point. A mean splitting is over a mesh of 251 k-points that is skewed to keep off the planes where symmetry allows no splitting. The largest splitting found in the top 1 eV of the filled states is 0.25 eV, between −0.47 and −0.22 eV from the valence top, at a point near k = (0.37, 0.44, 0.32). Bands are paired in order of energy, which understates a splitting where they cross. Here k is in the reciprocal axes of the conventional cell.", "The remaining notes are on the crystal's structure and ground state.", "Without a U, the gap in r²SCAN of a compound with moments on an open d shell can be several times too narrow."]}, "run_times": {"this_property": ["r²SCAN single point with band energies (12 atoms, 160 k-points, bands at 125 k-points, spin-polarised): 33 s on 16 vCPUs (AMD EPYC).", "r²SCAN single point (12 atoms, 80 k-points, spin-polarised): 25 s on 4 vCPUs (AMD EPYC).", "r²SCAN single point, 5 runs (24 atoms, 40 k-points, spin-polarised): 21 to 35 s each on 16 vCPUs (AMD EPYC), summing to 2.3 min.", "Together these used 48 vCPU-minutes."]}}